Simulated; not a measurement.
{"formula": "CsMnRhCl6", "space_group": "P312", "property": "magnetocrystalline anisotropy and orbital moments", "method": {"name": "r²SCAN with spin–orbit coupling, in the projected form, by second variation", "program": "dft", "known_error": "On insulators with first-row d³ or high-spin d⁵ ions in our tests, it missed the measured anisotropy by up to 0.35 meV per magnetic atom. On eight of those in the DFT code, second variation missed by up to 0.13 meV, which was half of that crystal's measured value, and gave the wrong sign for one with a tiny anisotropy. r²SCAN has no unique form for spins that can tilt. On 60 random magnets with small cells, in the DFT code but with older PAW data and coarser k-meshes, the spin–orbit part in its multicollinear form, which we trust less, differed from the projected form's by a median of 21%, and had the other sign for 6. In the projected form, second variation came within 10% of self-consistent runs for 56 of the 58 of those that had both."}, "notes": ["These values belong to the calculated collinear order, which may well not be the real one, and another order would have others.", "The anisotropy is for 0 K, and includes the dipolar energy. We haven't tested the orbital moments against measurements.", "The remaining notes are on the crystal's structure and ground state.", "In our tests on five chlorides and bromides, the gap in r²SCAN with a U was up to 1.5 eV too narrow.", "r²SCAN+U+rVV10 can choose the wrong magnetic order, or give one to a crystal that really has none."], "caution": "Some of these results are doubtful; see the notes after them.", "values": {"anisotropy_constant_MJ_per_m3": 0.011, "anisotropy_energy_meV_per_magnetic_atom": 0.019, "easy_axis": "c", "direction_is_clear_of_the_known_error": false, "spin_magnetisation_T": 0.22, "orbital_moments_μB": {"spins along c": {"Mn": 0.005}, "spins along [1 −1 0]": {"Mn": 0.004}}}, "structure": {"cell": {"a": 6.302, "c": 7.81}, "sites": [["Cs", "1a", 0, 0, 0], ["Mn", "1d", "1/3", "2/3", 0.5], ["Rh", "1f", "2/3", "1/3", 0.5], ["Cl", "6l", 0.3716, 0.0219, 0.6749]], "relaxed_in": "r²SCAN+U+rVV10 (U = 1.7 eV on Mn)", "starting_structure": "a calculated one from the Alexandria database"}, "ground_state": {"method": "r²SCAN+U+rVV10", "program": "dft", "energy_above_hull_meV_per_atom": 50, "magnetic_order": "ferromagnetic", "kind_of_order_is_decided_in_this_method": false}, "notes_on_the_results": {"notes": ["Spin–orbit coupling is added to the collinear state by second variation. In r²SCAN the spin moments within atomic spheres are Mn 4.45, Cl 0.03 μB. This calculation leaves out the U, so its moments and gap differ from the ground state's. Without spin–orbit coupling, and on a rough k-mesh, the gap is about 1.9 eV.", "The easy axis comes out as c. Spins at right angles to it, along [1 −1 0], cost 0.0192 meV per magnetic atom more, so K = 0.0115 MJ/m³, to within about 0.0002 from the k-points and their smearing. K is less than semilocal functionals usually miss by in an insulator, so which direction is easier isn't settled.", "In meV per magnetic atom, the energy along [1 −1 0] less that along c is made of +0.0329 from spin–orbit coupling in second variation and −0.0136 from the dipolar fields between the atoms (without a sample's shape). Half the change in each element's spin–orbit energy is Cs +0.0005, Mn +0.0173, Rh +0.0027, Cl +0.0113. That splits what two elements cause together equally between them, and would add up to the first part if second order were exact.", "Orbital moments are means over a site's atoms, projected on orthogonalised (Löwdin) atomic orbitals, in second variation, and positive where parallel to the atom's spin.", "The anisotropy field 2|K|/M would be 0.133 T and the hardness 0.55, but no field, magnetic hardness or energy product is given as a value, since K's sign isn't settled.", "The dipolar part is summed over the spin density of the run without spin–orbit coupling. It leaves out each atom's field on itself, taking an atom to be all the points that lie nearest to it. With touching spheres as the atoms, it would be −0.0120 meV per magnetic atom, in place of −0.0136.", "In its projected form, r²SCAN sees the spin density only along the direction that is being tested, so a tilt of the spins away from that direction has no exchange field.", "The finest k-mesh has 384 points, with a smearing of 0.05 eV. The directions are compared by their free energies at that smearing. The PAW data and the cutoff, of 528 eV, are the defaults of the DFT code.", "The remaining notes are on the crystal's structure and ground state.", "The magnetic order is undecided, since the lowest states are too close to rank with confidence."]}, "run_times": {"this_property": ["r²SCAN single point (9 atoms, 48 k-points, spin-polarised): 18 s on 4 vCPUs (Intel Xeon).", "NumPy and SciPy, dipolar sum over the spin density: 9 s on 4 vCPUs (Intel Xeon).", "r²SCAN single point with force-theorem magnetic anisotropy, continued from the converged state (9 atoms, 48 k-points, 384-point k-mesh for the non-self-consistent bands, spin-polarised): 87 s on 4 vCPUs (Intel Xeon).", "Together these used 7.6 vCPU-minutes."]}}